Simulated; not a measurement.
{"step": "SiI3N(CH3)2* → N(CH3)2* + SiI3*", "face": "hexagonal MoSi₂(10-11)", "about": "Part of a network of reactions for the thermal atomic layer deposition of MoSi2 on itself. The slab was cut from the crystal at rev-vdW-DF2's lattice (a = 4.612, c = 6.600 Å), and is 6.8 Å thick, with its lowest 45% of atoms held and Si outermost. In rev-vdW-DF2 it had the lowest surface energy, by only 0.7%, of 24 endings of 6 low-index faces that aren't polar, each in its smallest cell, at chemical potentials midway between those of the film's equilibria with its two neighbouring solids. In rev-vdW-DF2's tests of this slab with Cl, CO and an adatom, a finer k-mesh than the energies' moved an energy of adsorption by up to 0.02 eV (1.5%), a wider cell (where the site was the same) by 0.02 eV (1.3%), and more held layers by 0.03 eV (2.0%), where the percentages are of those energies' mean size. The solid MoSi2 of a cycle's reactions is the usual form, against which this one's static energy is +0.028 eV an atom in rev-vdW-DF2. The film is taken to be this form of the crystal, though it may grow in another, or be amorphous.", "method": "Plane-wave PAW DFT in our DFT code. rev-vdW-DF2 made the structures and vibrations, from starts that learned potentials proposed, and r²SCAN+rVV10, optB88-vdW and RPBE are single points on those structures. optB88-vdW is close kin to rev-vdW-DF2, so their agreement shows little, and RPBE has no dispersion, so it binds large fragments too weakly. A star marks what is adsorbed. Each fragment is alone in its cell on a clean face, where a film that grows is crowded and rough. Energies are electronic, with no zero-point energy unless they say so. The slab is Mo18Si42, with its lowest 27 atoms held, in a cell of 1.07 nm² by 25 Å, with a dipole correction. Its k-mesh is 2×2 shifted for structures and 3×3 for energies, which are extrapolated from a Gaussian smearing of 0.2 eV. Each energy had a search for lower electronic states. rev-vdW-DF2's also tested for a magnet, and the other methods have spin only where it found one. Wavenumbers are with the slab held still, so by the reduced mass the stretch of a bond to one of its atoms is too low, by up to about half where that atom is much the lighter. Reactants and products are each at their lowest found, and apart, from runs that aren't among those timed here. For a metal complex that any cycle doses, a whole silane, H2, O2, O3 and N2O, that is only among the forms in which it lands from the gas. Free molecules and solids were relaxed in rev-vdW-DF2 too, in cells and meshes of their own, and each method has one cutoff for them and the slab. Atoms count as bonded within 1.22 times the sum of their covalent radii plus 0.1 Å, and hollows of different stacking aren't told apart.", "search": "The learned potential PET-MAD began 36 scans and 80 guesses with the bonds half made, and refined the lowest, which it also tried at 24 other places. Another learned potential climbed from 32 copies of the lowest tops. DFT tried 1 of the lowest paths, and a lower one may exist. Moves between sites and conformers are taken to be faster than the step. One calculator jumped between all these structures, which is the likely cause of any warning on its trajectory's energy.", "known_errors": ["Against 15 barriers of small molecules on Ru, Rh, Ir and NiAl, derived from measurements (three are those of functionals that match molecular beams, one of them RPBE), the mean absolute error was 0.41 eV (46% of the mean size) in rev-vdW-DF2, 0.50 (55%) in r²SCAN+rVV10, 0.35 (39%) in optB88-vdW and 0.16 (18%) in RPBE. On average rev-vdW-DF2 put the 7 from the gas 0.56 eV (77%) too low, the 5 splittings on the surface 0.29 eV (31%) too low and the 3 recombinations 0.28 eV (22%) too high. In rev-vdW-DF2, 29 differences between them of over 0.2 eV (0.87 on average) were 58% off, and 86% had the right sign. So rev-vdW-DF2 missed our pass mark (0.2 eV and 25%, with differences under 50% off and 85% right in sign). RPBE met it. Trends between faces are barely tested. No measured case had a halogen, a precursor or a large ligand, or was on Mo or a silicide.", "A random 162 steps were searched again on PET-MAD alone, about three times as hard and from another seed. In rev-vdW-DF2 its top was over 0.1 eV lower (about 14% of a typical barrier) in 24, and that much higher in 11. Only 10 of the lower ones were converged saddles that lead to the products, and those were at most 0.5 eV lower.", "As a test of the program alone, VASP made r²SCAN+rVV10 single points on the same structures for 1099 steps of smaller fragments without spin. Its barriers differed from our DFT code's by a mean 0.004 eV (0.6% of their mean size), and by at most 0.03."], "outcome": "The top is a saddle that was converged on DFT's forces, with a negative curvature along its mode. DFT relaxations from its two sides gave the structures before and after it. Those could stop at 0.05 eV/Å, so either may be a shelf and no true minimum.", "top_above_the_reactants_eV": {"rev-vdW-DF2": 1.21, "r²SCAN+rVV10": 1.4, "optB88-vdW": 1.23, "RPBE": 1.58, "range": "0.37 eV, 27% of their mean size (0.19 eV without RPBE)"}, "top_above_the_free_molecule_eV": {"rev-vdW-DF2": 0.35, "r²SCAN+rVV10": 0.54, "optB88-vdW": 0.22, "RPBE": 1.88, "range": "1.66 eV, 222% of their mean size (0.32 eV without RPBE)", "signs": "agree"}, "rates": {"about": "By transition-state theory, at kT/h over the highest in free energy of the top and the two sides, with no tunnelling, diffusion or count of equivalent paths. Where two fragments meet, a constant is per site, and is to be multiplied by both coverages. The adsorbate's atoms vibrate harmonically on a rigid slab, with imaginary modes and those under 50 cm⁻¹ raised to that, which understates the entropy of what is loosely bound.", "°C": [200, 300, 400], "forward": {"rev-vdW-DF2_zero_point_change_to_the_top_eV": -0.04, "rev-vdW-DF2_prefactor_over_the_top_at_300_°C_per_s": "1.9e+12", "log10_rate_constant_per_s": {"rev-vdW-DF2": [-0.2, 2.0, 3.6], "r²SCAN+rVV10": [-2.3, 0.3, 2.1], "optB88-vdW": [-0.4, 1.8, 3.4], "RPBE": [-4.1, -1.3, 0.8], "range": [3.9, 3.3, 2.8], "range_without_RPBE": [2.1, 1.7, 1.5]}}, "backward": {"rev-vdW-DF2_zero_point_change_to_the_top_eV": -0.02, "rev-vdW-DF2_prefactor_over_the_top_at_300_°C_per_s": "7.3e+12", "log10_rate_constant_per_s": {"rev-vdW-DF2": [-13.6, -8.9, -5.7], "r²SCAN+rVV10": [-16.7, -11.5, -7.9], "optB88-vdW": [-10.9, -6.7, -3.8], "RPBE": [-8.5, -4.7, -2.1], "range": [8.2, 6.8, 5.8], "range_without_RPBE": [5.8, 4.8, 4.1]}}, "from_the_gas": {"about": "Of an ideal gas that is trapped at every collision, and then either leaves or takes this step, on 15 sites a nm².", "collisions_per_site_and_s_at_10_Pa": [3800.0, 3400.0, 3200.0], "log10_chance_per_collision": {"rev-vdW-DF2": [-10.2, -9.4, -8.8], "r²SCAN+rVV10": [-12.3, -11.1, -10.3], "optB88-vdW": [-8.9, -8.3, -7.9], "RPBE": [-26.5, -22.9, -20.3], "range": [17.6, 14.6, 12.4], "range_without_RPBE": [3.4, 2.8, 2.4]}}}, "in_rev-vdW-DF2": {"apart": {"SiI3N(CH3)2*": "no bond to the slab", "N(CH3)2*": "N to 2 Si", "SiI3*": "Si to 1 Mo and 2 Si; I to 1 Si; I to 1 Mo and 1 Si"}, "along_the_path": {"before": {"eV_against_the_top_on_the_structures_mesh": -1.16, "parting_N5–Si10_Å": 1.72, "bonded": "no bond to the slab"}, "top": {"eV_against_the_top_on_the_structures_mesh": 0.0, "parting_N5–Si10_Å": 2.65, "bonded": "N to 1 Si"}, "after": {"eV_against_the_top_on_the_structures_mesh": -0.85, "parting_N5–Si10_Å": 5.39, "bonded": "N to 1 Si; I to 1 Si"}}, "at_the_top": {"bonds_to_the_slab_Å": {"N5–Si(s)": [1.8]}, "own_bonds_Å": {"C1–N5": 1.47, "N5–C6": 1.48, "Si10–I11": 2.58, "Si10–I12": 2.53, "Si10–I13": 2.54}, "bader_charge_e": -0.79, "bader_charges_e": {"C1": 0.3, "N5": -1.35, "C6": 0.29, "Si10": 0.98, "I11": -0.35, "I12": -0.4, "I13": -0.38}, "work_function_eV": {"clean": 5.07, "with_it": 5.17}, "largest_move_of_a_slab_atom_Å": 0.49, "wavenumbers_cm-1": "29i 10 17 22 29 34 54 60 84 89 115 184 224 251 264 271 278 292 319 333 499 890 1015 1061 1102 1109 1205 1381 1400 1407 1421 1423 1438 2888 2896 2952 2964 2993 3014", "structure_Å": "C1 0.00 0.00 2.38; H2 1.09 -0.04 2.27; H3 -0.45 -0.91 1.95; H4 -0.23 0.03 3.46; N5 -0.54 1.21 1.74; C6 -1.94 1.43 2.15; H7 -2.58 0.58 1.84; H8 -2.35 2.35 1.71; H9 -1.98 1.51 3.25; Si10 0.43 2.89 3.54; I11 -0.12 5.09 2.32; I12 2.90 2.43 3.28; I13 0.00 3.34 6.00; Si(s) -0.19 1.62 0.02"}}, "notes": ["SiI3N(CH3)2* is taken as it lands from the gas, with no full bond from its Si to the slab. A form with one may be much lower, and may be the one in which it lands on another face.", "In RPBE the reactant lies above the free molecule at this structure, so that method's rates here mean little."], "notes_on_the_results": {"doubts": ["SiI3* moves an atom of the slab by 0.9 Å, so it doesn't simply lie on the face as that was cut."]}, "run_times": ["a search for a fragment's poses with the learned potential PET-MAD (73 atoms): 810 s on 16 vCPUs (Intel Xeon).", "a search for a step's saddles with the learned potential PET-MAD (73 atoms): 3,149 s on 16 vCPUs (AMD EPYC).", "rev-vdW-DF2 search for a saddle and its ends in our DFT code, with the learned potential PET-MAD choosing the steps, 2 runs (73 atoms): 853 to 1,143 s each on 16 vCPUs (Intel Xeon).", "rev-vdW-DF2 relaxation of a slab in our DFT code (60 atoms): 35 s on 16 vCPUs (Intel Xeon).", "rev-vdW-DF2 single point on a slab in our DFT code, with a search for lower electronic states, 3 runs (60 to 73 atoms): 21 to 159 s each on 16 vCPUs (AMD EPYC, Intel Xeon).", "r²SCAN+rVV10 single point on a slab in our DFT code, with a search for lower electronic states, 2 runs (60 to 73 atoms): 94 to 134 s each on 16 vCPUs (Intel Xeon).", "optB88-vdW single point on a slab in our DFT code, with a search for lower electronic states, 2 runs (60 to 73 atoms): 38 to 41 s each on 16 vCPUs (AMD EPYC, Intel Xeon).", "RPBE single point on a slab in our DFT code, with a search for lower electronic states, 2 runs (60 to 73 atoms): 33 to 56 s each on 16 vCPUs (Intel Xeon).", "searches for saddles and their ends with a learned potential, and not DFT (73 atoms): 35 s on one shared H100.", "rev-vdW-DF2 force constants of an adsorbate by finite differences in our DFT code, 3 runs (73 atoms): 230 to 427 s each on 16 vCPUs (AMD EPYC, Intel Xeon)."]}